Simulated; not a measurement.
{"formula": "MnRuAs2", "space_group": "Pmn2_1", "property": "orbital make-up of the electronic states", "method": {"name": "r²SCAN, with Löwdin's projections of the states", "program": "our DFT code", "known_error": "In our tests on 61 crystals, our DFT code and VASP agreed within 0.05 eV on a centre and 1 point on a share nine times in ten, but another choice of orbitals often changes a share by 10 to 60% of itself, and typically moves a centre by 0.1 eV, or by 0.3 for an early metal's d and 0.7 for a metal's p."}, "notes": ["Our DFT code projects the states on free atoms' orbitals, made orthogonal by Löwdin's method, and our own script averages over energy, so counts and shares are approximate.", "A shell's centre is the mean energy of the middle 80% of its filled states, over all its element's atoms, and its marks are the means around their 10% and 90% points. Its count includes its share of the bonds, so a formally empty shell has one too.", "Energies are from the Fermi level, and states are counted down to −12 eV, or −17 for As 4s and As 4p. A shell may have gaps between its marks, so its centre is a mean and needn't be a level. Weight in a distant band can pull a mark far out, and the centre too.", "Densities of states are of both spins, and are converged to about 5%, except beside narrow peaks and in dips. Those at the Fermi level are averaged over about 0.1 eV, so beside a steep edge they take in its tail.", "The rest of the states lies in shells that aren't named, such as most elements' outer s, or in no orbital, as between the atoms. Most metals' empty p shells aren't projected on, so their neighbours' counts and shares take in part of that weight.", "The remaining notes are on the crystal's structure and ground state.", "r²SCAN can give a metal moments that are too large, or that the real one lacks, and can choose the wrong order."], "values": {"filled_shells": {"Mn 3d": {"electrons_per_atom": 5.6, "centre_eV": -3.26, "lower_mark_eV": -5.1, "upper_mark_eV": -1.3}, "Ru 4d": {"electrons_per_atom": 7.4, "centre_eV": -2.77, "lower_mark_eV": -5.6, "upper_mark_eV": -0.9}, "As 4s": {"electrons_per_atom": 1.6, "centre_eV": -11.92, "lower_mark_eV": -13.3, "upper_mark_eV": -7.3}, "As 4p": {"electrons_per_atom": 3.6, "centre_eV": -4.33, "lower_mark_eV": -6.7, "upper_mark_eV": -1.5}}, "states_at_the_fermi_level_per_eV_per_atom": 0.46, "mean_states_per_eV_per_atom_in_ranges_from_the_fermi_level": {"−1.5 to 0 eV": 0.57, "−0.3 to 0 eV": 0.4, "0 to 0.3 eV": 0.39, "0 to 1.5 eV": 0.65}, "shares_at_the_fermi_level_percent": {"Ru 4d": 41, "As 4p": 26, "Mn 3d": 22, "As 4s": 7, "the rest": 4}, "states_at_the_fermi_level_per_eV_per_atom_of_its_element": {"Mn 3d": 0.41, "Ru 4d": 0.76, "As 4s": 0.062, "As 4p": 0.24}}, "structure": {"cell": {"a": 3.698, "b": 5.541, "c": 6.134}, "sites": [["Mn", "2a", 0, 0.238, 0], ["Ru", "2a", 0, 0.7515, 0.1024], ["As", "2a", 0, 0.0651, 0.3881], ["As", "2a", 0, 0.544, 0.7154]], "relaxed_in": "r²SCAN", "starting_structure": "a calculated one, made by putting other elements into a structure from the Materials Project or the Crystallography Open Database and relaxing it with the learned potential PET-OMat"}, "ground_state": {"method": "r²SCAN", "program": "our DFT code", "energy_above_hull_meV_per_atom": 54, "magnetic_order": "ferromagnetic"}, "notes_on_the_results": {"notes": ["Within 1.5 eV of the Fermi level the density of states, per eV and atom and averaged over about 0.1 eV, is highest (1.01) at +1.15 eV. Within 1.5 eV of the Fermi level it is lowest (0.31) at −0.35 eV."]}, "run_times": {"this_property": ["Our DFT code, r²SCAN single point with density of states (8 atoms, 420 k-points, 2,376-point k-mesh for the density of states, spin-polarised): 1.8 min on 16 vCPUs (AMD EPYC)."]}}